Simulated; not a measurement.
{"step": "Mo(PF3)6* → Mo(PF3)5* + PF3*", "covered_by": "I*, 6 in the cell, or 3.6 a nm²", "face": "tetragonal MoSi₂(112)", "about": "Part of a network of reactions for the thermal atomic layer deposition of MoSi2 on itself. The slab was cut from the crystal at rev-vdW-DF2's lattice (a = 3.215, c = 7.867 Å), and is 8.3 Å thick, with its lowest 57% of atoms held and Si outermost. In rev-vdW-DF2 it had the lowest surface energy of 19 endings of 9 low-index faces that aren't polar, each in its smallest cell, at chemical potentials midway between those of the film's equilibria with its two neighbouring solids. In rev-vdW-DF2's tests of this slab with Cl, CO and an adatom, a finer k-mesh than the energies' moved an energy of adsorption by up to 0.02 eV (1.8%), a wider cell (where the site was the same) by 0.03 eV (2.3%), and more held layers by 0.09 eV (7.4%), where the percentages are of those energies' mean size. Its outer atoms shift off their symmetric places, in patterns that lie within 0.02 eV a cell of one another. The film is taken to be this form of the crystal, though it may grow in another, or be amorphous.", "method": "Plane-wave PAW DFT in our DFT code. rev-vdW-DF2 made the structures and vibrations, from starts that learned potentials proposed, and r²SCAN+rVV10, optB88-vdW and RPBE are single points on those structures. optB88-vdW is close kin to rev-vdW-DF2, so their agreement shows little. RPBE has no dispersion, so it binds large fragments too weakly, to the slab and to each other. A star marks what is adsorbed. Energies are electronic, with no zero-point energy unless they say so. PET-MAD ran with D3 dispersion. The slab is Mo32Si80, with its lowest 64 atoms held, in a cell of 1.65 nm² by 30 Å, with a dipole correction. Its k-mesh is 2×2 shifted for structures and 2×2 shifted for energies, which are extrapolated from a Gaussian smearing of 0.2 eV. Each energy had a search for lower electronic states. rev-vdW-DF2's also tested for a magnet, and the other methods have spin only where it found one. In a bond or a structure the slab's atoms are marked (s) and the layer's (l), and z is from the slab's highest atom under the layer alone. Atoms count as bonded within 1.22 times the sum of their covalent radii plus 0.1 Å, and hollows of different stacking aren't told apart. Wavenumbers are with the slab held still, so by the reduced mass the stretch of a bond to one of its atoms is too low, by up to about half where that atom is much the lighter. The layer is held still too, so the stretch of a heavy atom's bond to one of its light atoms can be several times too low. The layer's copies are spectators, and whatever the equation names is added to them. Every structure has that same count, which stay whole on the slab but are arranged anew, and its energy is taken against the layer alone, as its own search arranged it, which needn't be the lowest way. What is added can squeeze the spectators into the rest of a small cell, which can cost more than on a wide face at this coverage. Only a metal atom that is added, bare or in a complex, may bond to spectators, and not if one of its ligands is their like. Any other bond to one counts as another species, and so as another step. Whether such a layer would form, or last at a process's temperature, isn't tested here. Each reactant and product is at its lowest found, in a cell of its own with the whole layer. But Mo(PF3)6* was sought by landing the free molecule, so a lower form may lie behind a barrier. A path may pass through such a form, and the values still count from the given one.", "the_layer_alone_in_rev-vdW-DF2": {"copies_by_their_bonds": {"I to 1 Si": 6}}, "search": "The learned potential PET-MAD began 36 scans and 80 guesses with the bonds half made, tried tops in 96 further arrangements of the spectators, and refined the lowest. DFT tried 4 of its lowest paths, and a lower one may exist. Moves between sites, of the spectators too, are taken to be faster than the step.", "known_errors": ["Against 15 barriers of small molecules on Ru, Rh, Ir and NiAl, derived from measurements (three are those of functionals that match molecular beams, one of them RPBE), the mean absolute error was 0.41 eV (46% of the mean size) in rev-vdW-DF2, 0.50 (55%) in r²SCAN+rVV10, 0.35 (39%) in optB88-vdW and 0.16 (18%) in RPBE. On average rev-vdW-DF2 put the 7 from the gas 0.56 eV (77%) too low, the 5 splittings on the surface 0.29 eV (31%) too low and the 3 recombinations 0.28 eV (22%) too high. In rev-vdW-DF2, 29 differences between them of over 0.2 eV (0.87 on average) were 58% off, and 86% had the right sign. So rev-vdW-DF2 missed our pass mark (0.2 eV and 25%, with differences under 50% off and 85% right in sign). RPBE met it. Trends between faces are barely tested. No measured case had a halogen, a precursor or a large ligand, or was on Mo or a silicide.", "In all 26 whole reactions that were checked against tabulated enthalpies (of metal halides, carbonyls and RuO₄), all four methods put the way from the gaseous precursor to the film too far uphill, by a mean 1.6 to 1.9 eV a molecule (47% to 57% of the mean size). Their spread doesn't show this error, and how it's shared among the steps is unknown.", "That check is of clean faces. Among spectators only two values were checked, water's binding among O on Ru and CO's barrier to burning among O on Rh (with 0.44 of a layer, against the measured 0.5), and the mean absolute error was 0.18 eV (20% of the mean size) in rev-vdW-DF2, 0.33 (37%) in r²SCAN+rVV10, 0.18 (21%) in optB88-vdW and 0.27 (30%) in RPBE. These are too few for a pass.", "A lower arrangement may exist. A fragment that is no step's reactant has seldom had such a start.", "Of 161 random states and tops on covered faces, a search twice as long from another seed found one lower by over 0.1 eV for 29 (18%), by 1.12 eV at most, and only a higher one for 25. It found one for 1 of the 2 that had none.", "In 14 random cases with no spin in the narrower cells, VASP's r²SCAN+rVV10 gave the saddles' heights over their two ends within 0.008 eV of this program's on average (1.0% of their mean size), and 0.04 eV at worst."], "outcome": "On the lowest proposed path DFT couldn't converge this step's saddle, so the barrier is only an estimate, which may be too high or too low. The top is no stationary point: DFT relaxed it with its reacting coordinates held where PET-MAD's path was highest, and with springs on any other bond within the adsorbate that was about to part. Its distances from the slab were held too, as a first relaxation slid away from that point or was otherwise unsound. ", "top_above_the_reactants_eV": {"clean": {"rev-vdW-DF2": 1.35, "r²SCAN+rVV10": 1.48, "optB88-vdW": 1.25, "RPBE": 1.63}}, "top_above_the_free_molecule_eV": {"clean": {"rev-vdW-DF2": 0.83, "r²SCAN+rVV10": 0.84, "optB88-vdW": 0.51, "RPBE": 1.97}}, "in_rev-vdW-DF2": {"apart": {"Mo(PF3)6*": "it lies clear of the slab"}, "at_the_top": {"bonds_to_the_slab_Å": "none, and the nearest contact is 2.88 Å", "own_bonds_Å": {"Mo1–P3": 2.26, "F2–P3": 1.58, "P3–F4": 1.58, "P3–F5": 1.58, "F6–P7": 1.61, "P7–F8": 1.6, "P7–F9": 1.59, "Mo1–P11": 2.4, "F10–P11": 1.59, "P11–F12": 1.57, "P11–F13": 1.58, "Mo1–P15": 2.32, "F14–P15": 1.59, "P15–F16": 1.58, "P15–F17": 1.58, "Mo1–P19": 2.34, "F18–P19": 1.58, "P19–F20": 1.59, "P19–F21": 1.59, "Mo1–P23": 2.38, "F22–P23": 1.58, "P23–F24": 1.57, "P23–F25": 1.59}, "bader_charge_e": -0.5, "bader_charges_e": {"Mo1": 0.6, "F2": -0.79, "P3": 2.23, "F4": -0.79, "F5": -0.79, "F6": -0.8, "P7": 2.27, "F8": -0.83, "F9": -0.82, "F10": -0.81, "P11": 2.23, "F12": -0.79, "F13": -0.79, "F14": -0.83, "P15": 2.19, "F16": -0.82, "F17": -0.8, "F18": -0.8, "P19": 2.2, "F20": -0.81, "F21": -0.83, "F22": -0.79, "P23": 2.24, "F24": -0.78, "F25": -0.81}, "work_function_eV": {"the_layer_alone": 5.31, "with_it": 5.62}, "to_the_nearest_spectators_Å": ["F9–I(l) 3.22", "F9–I(l) 3.25", "F21–I(l) 3.32"]}}, "notes": ["In RPBE the reactant lies above the free molecule at this structure, so barriers and rates from that state mean little there."], "notes_on_the_results": {"doubts": ["The top, with the layer, moves an atom of the slab by about 1.04 Å, so it doesn't simply lie on the face as that was cut."]}, "run_times": ["a search for a fragment's layers with the learned potential PET-MAD (132 atoms): 2,333 s on 16 vCPUs (AMD EPYC).", "anneals by molecular dynamics, and relaxations with a learned potential, and not DFT (118 atoms): 35 s on one shared H100.", "relaxations with a learned potential, and not DFT (118 atoms): 1 s on one shared H100.", "rev-vdW-DF2 relaxation of a slab in our DFT code, 5 runs (118 atoms): 95 to 286 s each on 16 vCPUs (AMD EPYC, Intel Xeon).", "rev-vdW-DF2 single point on a slab in our DFT code, with a search for lower electronic states, 4 runs (118 to 143 atoms): 38 to 1,025 s each on 16 vCPUs (AMD EPYC, Intel Xeon).", "a search for a fragment's poses with the learned potential PET-MAD (137 atoms): 2,255 s on 16 vCPUs (AMD EPYC).", "a search for a step's saddles with the learned potential PET-MAD, 2 runs (137 to 143 atoms): 2,816 to 10,140 s each on 16 vCPUs (AMD EPYC, Intel Xeon).", "a search for a fragment's poses among spectators with the learned potential PET-MAD (143 atoms): 1,046 s on 16 vCPUs (Intel Xeon).", "rev-vdW-DF2 search for a saddle and its ends in our DFT code, with the learned potential PET-MAD choosing the steps, 2 runs (143 atoms): 7,994 to 14,754 s each on 16 vCPUs (Intel Xeon).", "r²SCAN+rVV10 single point on a slab in our DFT code, with a search for lower electronic states, 2 runs (118 to 143 atoms): 125 to 242 s each on 16 vCPUs (AMD EPYC, Intel Xeon).", "optB88-vdW single point on a slab in our DFT code, with a search for lower electronic states, 2 runs (118 to 143 atoms): 57 to 95 s each on 16 vCPUs (Intel Xeon).", "RPBE single point on a slab in our DFT code, with a search for lower electronic states, 2 runs (118 to 143 atoms): 32 to 69 s each on 16 vCPUs (AMD EPYC, Intel Xeon).", "rev-vdW-DF2 relaxation of a held top in our DFT code, with the learned potential PET-MAD choosing the steps, 2 runs (143 atoms): 258 to 777 s each on 16 vCPUs (Intel Xeon).", "rev-vdW-DF2 force constants of an adsorbate by finite differences in our DFT code, 5 runs (143 atoms): 1,176 to 2,760 s each on 16 vCPUs (Intel Xeon)."]}